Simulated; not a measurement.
{"formula": "RbEu3F10", "space_group": "Fm-3m", "property": "band gap and magnetic moments under pressure", "method": {"name": "r²SCAN, from cells of slightly less and more volume with the shape and atoms relaxed, at 0 K", "program": "dft", "known_error": "In our tests of r²SCAN on nine mostly stiff crystals without moments, the gap's dE/d ln V was on average 1.0 eV from the measured one and its dE/dP 7 meV per GPa, though a soft crystal's error per GPa can be many times that, and those tests say nothing of a magnet's slopes."}, "notes": ["The remaining notes are on the crystal's structure and ground state.", "r²SCAN puts Eu's filled 4f levels too high, which narrows the gap of a compound of divalent Eu or closes it, and its volume can be 5% too small. It also binds trivalent Eu too weakly, by about 0.6 eV for each Eu atom beyond its usual error, in our test against measurement.", "Beside the open 4f shell of trivalent Ce, Eu or Yb, the gap in r²SCAN usually opens at the 4f levels, and was 4 to 8 times too narrow in our tests on five oxides.", "r²SCAN can choose the wrong magnetic order, or give one to a crystal that really has none."], "caution": "Some of these results are doubtful; see the notes after them.", "structure": {"cell": {"a": 11.85}, "sites": [["Rb", "8c", 0.25, 0.25, 0.25], ["Eu", "24e", 0.2601, 0, 0], ["F", "32f", 0.3886, 0.3886, 0.3886], ["F", "48h", 0, 0.1652, 0.1652]], "relaxed_in": "r²SCAN", "starting_structure": "a measured one from the Crystallography Open Database"}, "values": {"gap_slope_with_pressure_meV_per_GPa": 1.9, "gap_slope_with_log_volume_eV": -0.17, "least_direct_gap_slope_with_log_volume_eV": -0.32, "log_moment_slope_with_log_volume": 0.04, "hydrostatic_bulk_modulus_GPa": 87.4}, "ground_state": {"method": "r²SCAN", "program": "dft", "energy_above_hull_meV_per_atom": 0, "band_gap_eV": 0.91, "magnetic_order": "ferromagnetic", "kind_of_order_is_decided_in_this_method": false}, "notes_on_the_results": {"notes": ["With 2% less and more volume (steps of 0.02 in ln V), and the shape and atoms relaxed, in the same magnetic order, the pressure changes by +1.83 and −1.67 GPa, which is a bulk modulus of 87.4 GPa.", "The r²SCAN gap changes by +1 meV when squeezed and by −6 meV when stretched, so dE/d ln V is −0.17 eV and dE/dP is 1.9 meV per GPa. The two sides differ, so that slope is rough.", "The least direct gap changes by +6 meV when squeezed and by −7 meV when stretched, so its dE/d ln V is −0.32 eV and its dE/dP is 3.6 meV per GPa.", "The integral of the spin density's size, which is 1.31 μB per atom, changes by −0.07% when squeezed and by +0.08% when stretched, so d ln m/d ln V is 0.04. The net moment doesn't change.", "A slope of under 1 eV in the volume is within the method's error, so even its sign is unsure.", "The remaining notes are on the crystal's structure and ground state.", "Its Eu has a moment of about 6 μB, which marks it as trivalent, or nearly so. The real trivalent ion has no moment in its ground state, since its orbital moment, which is left out here, cancels its spin. r²SCAN also puts its one empty majority-spin 4f level at or just above the Fermi level, which closes any real gap or makes it far too narrow.", "The magnetic order is undecided, since the lowest states are too close to rank with confidence."]}, "run_times": {"this_property": ["r²SCAN relaxation in a fixed cell, 3 runs (28 atoms, 5×5×5 k-mesh, spin-polarised): from 17 s (2 steps) to 36 s (4 steps) on 16 vCPUs (AMD EPYC), summing to 85 s.", "r²SCAN single point with band energies, 3 runs (28 atoms, 5×5×5 k-mesh, spin-polarised): from 14 s (bands at 9 k-points) to 21 s (bands at 8 k-points) on 16 vCPUs (AMD EPYC), summing to 52 s.", "Together these used 37 vCPU-minutes."]}}